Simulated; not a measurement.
{"property": "hyperfine couplings of a paramagnetic defect, as ESR and ENDOR would see them", "host": "3C-SiC", "formula": "SiC", "defect": "C on a site of Si next to O on a site of C", "symbol": "C_Si–O_C", "charge": 1, "spin_S": "1/2", "method": "Every coupling is calculated by DFT, and not measured, in the plane-wave PAW program VASP 6.6.1 (a patched build), with the tensors as in Szász, Hornos, Marsman and Gali (Phys. Rev. B 88, 075202). Each is under its method's name: the screened hybrid HSE06; DD-PBE0, an unscreened hybrid with a share of 1/ε∞ = 0.153 of exact exchange (with ε∞ from r²SCAN in our DFT code); the meta-GGA r²SCAN; or the GGA PBEsol. With less exact exchange a trapped carrier tends to spread further. The cell has 216 sites, on r²SCAN's lattice from our DFT code, with the Γ point alone, a cutoff of 400 eV and the PAW files C, O and Si_GW. The starting structure and the spin came from an earlier search over sites, shapes and spins, in r²SCAN and HSE06 in our DFT code. HSE06 relaxed it at that spin, aiming at forces under 0.05 eV/Å. Each method was then made self-consistent at that one structure and spin, from HSE06's orbitals. The contact term includes VASP's perturbative term for the core's polarisation at C and O, which VASP finds with a GGA's potential in every method. It leaves out the frozen core's polarisation at Si. The calculation is scalar-relativistic, with no spin–orbit coupling, and so has no g shift and no orbital term. It has no vibrations either. Nuclear spins, moments and abundances are from EasySpin's table, after Stone (IAEA INDC(NDS)-0658 and 0650).", "lab_check": "For nuclei other than transition-metal guests' own, the method passed its check against 73 measured couplings of 45 centres: HSE06's median error in a coupling's size was 7%, with 65 within 30%. DD-PBE0's was 7%, r²SCAN's 10% and PBEsol's 19%. HSE06's median error in 16 measured quadrupole couplings' sizes was 8%, and 58 of 71 centres had the point group of their source's model. Signs weren't checked, and many of the measured values were read from abstracts or from others' tables. Another 8 measured centres have no finished calculation.", "known_error": "In tests in HSE06 on a few centres, the largest coupling of the atom with the most spin changed by up to 7% in a cell twice as large (5 centres, in SiC, AlN, Si₃N₄ and HfO₂), by up to 3% with a higher cutoff and finer grids (9 centres), and by under 1% when relaxed further (10). In the first two of those tests, weaker couplings changed by up to 11% and 6%. All of those were at the Γ point. For five more centres in smaller cells of InGaZnO₄, In₂O₃ and ZnO, three of them at a mean-value point, the higher cutoff and finer grids changed none by over 4%. In narrower gaps the spin reaches further, and the errors are larger: for Se⁺ in Si, in PBEsol, 512 sites on a mesh changed the nearest Si's coupling by about 20%, and a weaker one by over a factor of two. Each PAW file was tested on a few small radicals or free ions, against all-electron X2C in PySCF in the same functional, with the coupling's operator by our own code. Each isotope below has VASP's error in a for the worst test with s-like spin, and for the worst with pure p or d spin, whose a comes from polarisation alone, where there was such a test. Those errors are percentages of the all-electron HSE06 value, and a positive one lies on the side away from zero. With p or d spin, much of r²SCAN's and PBEsol's difference from HSE06 in a is this error in the core's treatment, so b and the atoms' spins compare the functionals more fairly. The field gradients weren't tested in that way. Quadrupole couplings of B, Zn, Ga, Ge and In may be somewhat off. Searching 61 defects again, with three times the random moves, found a lower state at 7 of their 183 stable charges (4%).", "definitions": "Couplings are for H = S·A·I, with the state's whole spin S, and include the sign of the isotope's magnetic moment. The isotropic part a is the contact term. The axial part b is half of the dipolar principal value of largest size, so an axial tensor has a + 2b along its axis and a − b across it. At g = 2, 28.0 MHz splits a line by 1 mT. Vzz is the electric field gradient's principal value of largest size, and η is |Vxx − Vyy|/|Vzz|. In the methods other than HSE06, b and Vzz are from the principal values whose axes lie nearest to HSE06's. An atom's spin is the net spin, in electrons, of all the space that is nearer to it than to any other atom, so a vacancy's is shared among its neighbours. The parts by angular momentum are those within its PAW sphere, which misses much of a diffuse orbital and can take in some of a neighbour's. Places are in Å from the defect's middle. They and the axes are in the Cartesian frame of the primitive cell below. A small v is a vacancy.", "notes": ["No mesh was run in this host to show the one k-point's error. In most centres in 4H-SiC a mesh moves some shell's coupling by over a tenth in PBEsol, so some here are probably as rough."], "structure_in_HSE06": {"in_words": "One C lies 0.54 Å from a 4-fold site of Si, with 3 C at 1.56 Å. One O lies 0.34 Å from a 4-fold site of C, with 3 Si at 1.84 Å. Those two atoms are 2.77 Å apart.", "atoms_as_element_x_y_z_spin": ["C -0.80 -0.80 -0.80 0.44", "O 0.80 0.80 0.80 0.02", "C -1.49 0.41 -1.49 0.01", "C -1.49 -1.49 0.41 0.01", "C 0.41 -1.49 -1.49 0.01", "Si -0.46 1.74 1.74 0.01", "Si 1.74 1.74 -0.46 0.01", "Si 1.74 -0.46 1.74 0.01"]}, "spin_on_all_atoms_by_element": {"HSE06": {"C": 0.59, "O": 0.01, "Si": 0.39}, "DD-PBE0": {"C": 0.55, "O": 0.01, "Si": 0.43}, "r²SCAN": {"C": 0.57, "O": 0.02, "Si": 0.41}, "PBEsol": {"C": 0.46, "O": 0.01, "Si": 0.52}}, "isotopes": {"¹³C": {"I": "1/2", "γ/2π_MHz/T": 10.708, "natural_abundance_percent": 1.07, "tests_on_radicals": {"with s-like spin": {"all_electron_a_in_HSE06_MHz": 288, "VASP's_error_percent": {"HSE06": 1, "r²SCAN": 9, "PBEsol": 5}}, "with pure p spin": {"all_electron_a_in_HSE06_MHz": 83.2, "VASP's_error_percent": {"HSE06": 5, "r²SCAN": 40, "PBEsol": 19}}, "VASP's_error_in_b_in_HSE06_percent": 3}}, "¹⁷O": {"I": "5/2", "γ/2π_MHz/T": -5.774, "Q_barn": -0.0256, "natural_abundance_percent": 0.038, "tests_on_radicals": {"with s-like spin": {"all_electron_a_in_HSE06_MHz": -275, "VASP's_error_percent": {"HSE06": 3, "r²SCAN": 15, "PBEsol": 6}}, "with pure p spin": {"all_electron_a_in_HSE06_MHz": -58.8, "VASP's_error_percent": {"HSE06": 5, "r²SCAN": 69, "PBEsol": 19}}, "VASP's_error_in_b_in_HSE06_percent": 2}}, "²⁹Si": {"I": "1/2", "γ/2π_MHz/T": -8.465, "natural_abundance_percent": 4.6832, "tests_on_radicals": {"with s-like spin": {"all_electron_a_in_HSE06_MHz": -416, "VASP's_error_percent": {"HSE06": 1, "r²SCAN": -5, "PBEsol": 2}}, "with pure p spin": {"all_electron_a_in_HSE06_MHz": -145, "VASP's_error_percent": {"HSE06": 3, "r²SCAN": -15, "PBEsol": 8}}, "VASP's_error_in_b_in_HSE06_percent": -1}}}, "about_the_shells": "No symmetry was imposed on the runs. The approximate point group has those of the crystal's operations that keep the nearby atoms within 0.07 Å (0.2 Å in a flexible network, if its bonds match), and the main spins and their couplings within 15%, in HSE06 or on a mesh if one was run. Spins and tensors are averaged over it, since the supercell and its k-point often have less symmetry than the defect. Where they split like nuclei by more than that, the group found is too low. A shell is the nuclei of one element that lie about as far from the defect's middle and whose principal values match within about 5% of the largest, by symmetry or by chance. Its values are their mean, and its place, neighbours and axis are those of one of them. Only the defect's own atoms, those with the most spin and the most strongly coupled are given, and none that lies nearly as close to the defect's image in the next cell. The values are for one frozen structure, whose spin can be gathered on fewer atoms than ESR finds. A real centre that hops or tunnels between like distortions shows their average, and one on another of the host's sites may differ.", "approximate_point_group": "C3v", "shells": [{"nucleus": "¹³C", "count": 1, "role": "the defect's own and the one with the most spin in HSE06", "place_Å": "-0.80 -0.80 -0.80", "neighbours": "3 C at 1.56 Å", "spin_on_each_atom": {"HSE06": 0.444, "DD-PBE0": 0.386, "r²SCAN": 0.435, "PBEsol": 0.229}, "spin_in_its_sphere_in_HSE06": {"s": 0.02, "p": 0.253}, "isotropic_a_MHz": {"DD-PBE0": 62.6, "r²SCAN": 120}, "core's_part_of_a_in_HSE06_MHz": -56.2, "axial_b_MHz": {"HSE06": 46.6, "DD-PBE0": 41.0, "r²SCAN": 48.0, "PBEsol": 24.2}, "principal_values_in_HSE06_MHz": [171, 31.6, 31.6], "axis_of_b_in_HSE06": "0.58 0.58 0.58"}, {"nucleus": "¹⁷O", "count": 1, "role": "the defect's own", "place_Å": "0.80 0.80 0.80", "from_the_nearest_atom_with_the_most_spin_Å": 2.77, "neighbours": "3 Si at 1.84 Å", "spin_on_each_atom": {"HSE06": 0.015, "DD-PBE0": 0.015, "r²SCAN": 0.015, "PBEsol": 0.013}, "spin_in_its_sphere_in_HSE06": {"s": 0.005, "p": 0.003}, "isotropic_a_MHz": {"DD-PBE0": -47.4, "r²SCAN": -45.7}, "core's_part_of_a_in_HSE06_MHz": -0.44, "axial_b_MHz": {"HSE06": -0.87, "DD-PBE0": -0.73, "r²SCAN": -1.0, "PBEsol": -0.34}, "principal_values_in_HSE06_MHz": [-46.1, -43.5, -43.5], "axis_of_b_in_HSE06": "0.58 0.58 0.58", "quadrupole_coupling_eQVzz/h_MHz": {"HSE06": 6.78, "DD-PBE0": 6.67, "r²SCAN": 6.65, "PBEsol": 6.32}, "η_in_HSE06": 0.0}, {"nucleus": "²⁹Si", "count": 3, "place_Å": "-0.53 -2.68 -2.68", "from_the_nearest_atom_with_the_most_spin_Å": 2.67, "neighbours": "4 C at 1.87 to 1.92 Å", "spin_on_each_atom": {"HSE06": 0.032, "DD-PBE0": 0.03, "r²SCAN": 0.029, "PBEsol": 0.023}, "spin_in_its_sphere_in_HSE06": {"s": 0.005, "p": 0.008, "d": 0.006}, "isotropic_a_MHz": {"DD-PBE0": -43.4, "r²SCAN": -49.1}, "axial_b_MHz": {"HSE06": -3.42, "DD-PBE0": -3.1, "r²SCAN": -3.34, "PBEsol": -2.11}, "principal_values_in_HSE06_MHz": [-56.4, -46.8, -45.4], "axis_of_b_in_HSE06": "0.85 0.37 0.37"}, {"nucleus": "¹³C", "count": 3, "place_Å": "0.59 -3.75 -3.75", "from_the_nearest_atom_with_the_most_spin_Å": 4.4, "neighbours": "4 Si at 1.88 to 1.89 Å", "spin_on_each_atom": {"HSE06": 0.013, "DD-PBE0": 0.013, "r²SCAN": 0.013, "PBEsol": 0.011}, "spin_in_its_sphere_in_HSE06": {"s": 0.003, "p": 0.006}, "isotropic_a_MHz": {"r²SCAN": 24.2}, "core's_part_of_a_in_HSE06_MHz": -0.51, "axial_b_MHz": {"HSE06": 1.06, "DD-PBE0": 0.96, "r²SCAN": 0.98, "PBEsol": 0.69}, "principal_values_in_HSE06_MHz": [25.9, 22.8, 22.8], "axis_of_b_in_HSE06": "-0.33 0.67 0.67"}, {"nucleus": "¹³C", "count": 3, "place_Å": "-1.49 -1.49 0.41", "from_the_nearest_atom_with_the_most_spin_Å": 1.56, "neighbours": "1 C at 1.56 Å and 3 Si at 1.92 to 1.94 Å", "spin_on_each_atom": {"HSE06": 0.013, "DD-PBE0": 0.015, "r²SCAN": 0.007, "PBEsol": 0.02}, "spin_in_its_sphere_in_HSE06": {"s": -0.003, "p": -0.008}, "isotropic_a_MHz": {"DD-PBE0": -12.8, "r²SCAN": -13.2}, "core's_part_of_a_in_HSE06_MHz": 1.08, "axial_b_MHz": {"HSE06": 1.31, "DD-PBE0": 1.37, "r²SCAN": 1.01, "PBEsol": 1.5}, "principal_values_in_HSE06_MHz": [-18.6, -17.0, -13.9], "axis_of_b_in_HSE06": "0.61 0.61 0.50"}, {"nucleus": "²⁹Si", "count": 6, "place_Å": "1.62 -2.62 -0.48", "from_the_nearest_atom_with_the_most_spin_Å": 3.05, "neighbours": "4 C at 1.87 to 1.94 Å", "spin_on_each_atom": {"HSE06": 0.019, "DD-PBE0": 0.019, "r²SCAN": 0.019, "PBEsol": 0.018}, "spin_in_its_sphere_in_HSE06": {"s": 0.002, "p": 0.006, "d": 0.002}, "isotropic_a_MHz": {"DD-PBE0": -12.5, "r²SCAN": -15.2, "PBEsol": -8.0}, "axial_b_MHz": {"HSE06": -2.08, "DD-PBE0": -2.01, "r²SCAN": -2.13, "PBEsol": -1.63}, "principal_values_in_HSE06_MHz": [-18.4, -12.4, -11.8], "axis_of_b_in_HSE06": "-0.10 0.82 -0.56"}, {"nucleus": "¹³C", "count": 1, "place_Å": "-3.76 -3.76 -3.76", "from_the_nearest_atom_with_the_most_spin_Å": 5.13, "neighbours": "4 Si at 1.88 to 1.89 Å", "spin_on_each_atom": {"HSE06": 0.002, "DD-PBE0": 0.002, "r²SCAN": 0.002, "PBEsol": 0.003}, "spin_in_its_sphere_in_HSE06": {"s": 0.001, "p": 0.001}, "isotropic_a_MHz": {"DD-PBE0": 9.14, "r²SCAN": 8.71}, "core's_part_of_a_in_HSE06_MHz": 0.12, "axial_b_MHz": {"HSE06": 0.13, "DD-PBE0": 0.13, "r²SCAN": 0.12, "PBEsol": 0.16}, "principal_values_in_HSE06_MHz": [8.07, 7.67, 7.67], "axis_of_b_in_HSE06": "0.58 0.58 0.58"}, {"nucleus": "¹³C", "count": 3, "place_Å": "-3.76 0.59 0.59", "from_the_nearest_atom_with_the_most_spin_Å": 3.55, "neighbours": "4 Si at 1.87 to 1.89 Å", "spin_on_each_atom": {"HSE06": 0.001, "DD-PBE0": 0.001, "r²SCAN": 0.001, "PBEsol": 0.002}, "spin_in_its_sphere_in_HSE06": {"s": 0.001}, "isotropic_a_MHz": {"DD-PBE0": 8.78, "r²SCAN": 7.74}, "core's_part_of_a_in_HSE06_MHz": 0.33, "axial_b_MHz": {"HSE06": 0.22, "DD-PBE0": 0.2, "r²SCAN": 0.19, "PBEsol": 0.13}, "principal_values_in_HSE06_MHz": [7.62, 7.02, 6.93], "axis_of_b_in_HSE06": "0.80 -0.42 -0.42"}], "agreement_between_methods": {"about": "Each is against HSE06. The overlap is 1 − Σ|s − s′|/Σ(|s| + |s′|) over all atoms, and is 1 where their spins are the same. The counts and the mean are over the shells above that have a principal value of 5 MHz or more in HSE06, and the mean is of the changes' sizes, in the principal value whose axis lies nearest to that of HSE06's largest.", "DD-PBE0": {"overlap_of_the_atoms'_spins": 0.93, "shells_with_the_same_sign_of_a": "8 of 8", "same_strongest_shell": true, "mean_change_in_the_largest_principal_value_percent": 13}, "r²SCAN": {"overlap_of_the_atoms'_spins": 0.96, "shells_with_the_same_sign_of_a": "8 of 8", "same_strongest_shell": true, "mean_change_in_the_largest_principal_value_percent": 9}, "PBEsol": {"overlap_of_the_atoms'_spins": 0.74, "shells_with_the_same_sign_of_a": "8 of 8", "same_strongest_shell": true, "mean_change_in_the_largest_principal_value_percent": 43}}, "host_crystal": {"space_group": "F-43m", "primitive_cell_Å": ["2.1783 -2.1783 0.0000", "-2.1783 0.0000 -2.1783", "2.1783 2.1783 0.0000"], "supercell_matrix": [[-3, 0, 3], [-3, 0, -3], [-3, -6, -3]], "nearest_image_Å": 13.1}, "run_times": ["a rough start in PBEsol or PBEsol+U, an HSE06 relaxation, and the couplings in HSE06 and then in the three other methods, in VASP (216 atoms): 7,268 s on 16 vCPUs (AMD EPYC)."]}